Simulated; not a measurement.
{"formula": "BaMnF6", "space_group": "R-3", "property": "magnetocrystalline anisotropy and orbital moments", "method": {"name": "r²SCAN with spin–orbit coupling, in the projected form, by second variation", "program": "dft", "known_error": "On insulators with first-row d³ or high-spin d⁵ ions in our tests, it missed the measured anisotropy by up to 0.35 meV per magnetic atom. On eight of those in the DFT code, second variation missed by up to 0.13 meV, which was half of that crystal's measured value, and gave the wrong sign for one with a tiny anisotropy. r²SCAN has no unique form for spins that can tilt. On 60 random magnets with small cells, in the DFT code but with older PAW data and coarser k-meshes, the spin–orbit part in its multicollinear form, which we trust less, differed from the projected form's by a median of 21%, and had the other sign for 6. In the projected form, second variation came within 10% of self-consistent runs for 56 of the 58 of those that had both."}, "notes": ["These values belong to the calculated collinear order, which may well not be the real one, and another order would have others.", "The anisotropy is for 0 K, and includes the dipolar energy. We haven't tested the orbital moments against measurements.", "The remaining notes are on the crystal's structure and ground state.", "In our tests on five chlorides and bromides, the gap in r²SCAN with a U was up to 1.5 eV too narrow. We have tested no fluoride, whose gap may be several eV too narrow.", "r²SCAN+U can choose the wrong magnetic order, or give one to a crystal that really has none."], "caution": "Some of these results are doubtful; see the notes after them.", "values": {"anisotropy_constant_MJ_per_m3": -0.021, "anisotropy_energy_meV_per_magnetic_atom": -0.016, "easy_plane_at_right_angles_to": "c", "direction_is_clear_of_the_known_error": false, "spin_magnetisation_T": 0.3, "orbital_moments_μB": {"spins along c": {"Mn": -0.017}, "spins along a": {"Mn": -0.016}}}, "structure": {"cell": {"a": 5.276, "c": 14.622}, "sites": [["Ba", "3a", 0, 0, 0], ["Mn", "3b", 0, 0, 0.5], ["F", "18f", 0.0196, 0.4491, 0.0947]], "relaxed_in": "r²SCAN+U (U = 1.7 eV on Mn)", "starting_structure": "a calculated one from the Alexandria database"}, "ground_state": {"method": "r²SCAN+U", "program": "dft", "energy_above_hull_meV_per_atom": 50, "magnetic_order": "ferromagnetic", "kind_of_order_is_decided_in_this_method": false}, "notes_on_the_results": {"notes": ["Spin–orbit coupling is added to the collinear state by second variation. In r²SCAN the spin moments within atomic spheres are Mn 2.44, F 0.03 μB. This calculation leaves out the U, so its moments and gap differ from the ground state's. Without spin–orbit coupling, and on a rough k-mesh, the gap is about 3.7 eV.", "The spins come out lying in the plane at right angles to c. Along c they cost 0.0157 meV per magnetic atom more, so K = −0.0214 MJ/m³. K is less than semilocal functionals usually miss by in an insulator, so which direction is easier isn't settled.", "In meV per magnetic atom, the energy along a less that along c is made of −0.0137 from spin–orbit coupling in second variation and −0.0020 from the dipolar fields between the atoms (without a sample's shape). Half the change in each element's spin–orbit energy is Ba +0.0029, Mn −0.0151, F −0.0016. That splits what two elements cause together equally between them, and would add up to the first part if second order were exact.", "Orbital moments are means over a site's atoms, projected on orthogonalised (Löwdin) atomic orbitals, in second variation, and positive where parallel to the atom's spin.", "The anisotropy field 2|K|/M would be 0.181 T, but no field, magnetic hardness or energy product is given as a value, since K's sign isn't settled.", "The dipolar part is summed over the spin density of the run without spin–orbit coupling. It leaves out each atom's field on itself, taking an atom to be all the points that lie nearest to it. With touching spheres as the atoms, it would be −0.0029 meV per magnetic atom, in place of −0.0020.", "In its projected form, r²SCAN sees the spin density only along the direction that is being tested, so a tilt of the spins away from that direction has no exchange field.", "The finest k-mesh has 784 points, with a smearing of 0.05 eV. The directions are compared by their free energies at that smearing. The PAW data and the cutoff, of 627 eV, are the defaults of the DFT code.", "The remaining notes are on the crystal's structure and ground state.", "The crystal lies 50 meV per atom above another structure of this formula, one built by analogy with a form of BaCrF₆, in space group R-3m.", "The magnetic order is undecided, since the lowest states are too close to rank with confidence.", "The gap depends on the order: in r²SCAN+U and on the same k-points, another state, with opposed spins and no net moment, has a gap that is 0.12 eV wider."]}, "run_times": {"this_property": ["r²SCAN single point (8 atoms, 98 k-points, spin-polarised): 16 s on 4 vCPUs (Intel Xeon).", "NumPy and SciPy, dipolar sum over the spin density: 6 s on 4 vCPUs (Intel Xeon).", "r²SCAN single point with force-theorem magnetic anisotropy, continued from the converged state, 2 runs (8 atoms, 98 k-points, spin-polarised): 37 s and 1.9 min (784-point k-mesh for the non-self-consistent bands) on 4 vCPUs (Intel Xeon).", "Together these used 11 vCPU-minutes."]}}